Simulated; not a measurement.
{"property": "formation energy and charge levels of a defect in a 2D semiconductor or insulator", "host": "monolayer WSSe (Janus 2H)", "formula": "WSSe", "defect": "Cr on a site of W", "symbol": "Cr_W", "series": ["Atoms on a site of W, in monolayer WSSe, with what is put in changing", "Monolayers with Cr on the site of a cation, with the host changing"], "method": "Plane-wave PAW DFT in our DFT code, on a free-standing monolayer that repeats only in its plane, with no symmetry and no vibrations. r²SCAN+rVV10 made 75 rough relaxations in a cell of 48 sites at one k-point, from different sites, remade bonds, random moves and net spins, and from the lowest neutral shapes among 120 relaxations in the learned potential PET-MAD and in another. r²SCAN+rVV10 relaxed the lowest few at each charge in the main cell of 108 sites at Γ, and HSE06, which has no dispersion here, relaxed the lowest few of those, and each charge's shape at the next. r²SCAN+rVV10 also tried HSE06's lowest. rev-vdW-DF2 relaxed only r²SCAN+rVV10's lowest, or failing that HSE06's. Each of these three functionals has its own lattice, which is held. Forces were brought under 0.025 eV/Å. The charges from −2 to +2 were tried. The screened hybrid is a single point on HSE06's structure. It is r²SCAN with a share of exact exchange that follows the sheet's calculated screening, from 7% at short range to 100% at long range. Spin–orbit coupling is only in the values that name it, which are single points with any moment along the normal. Each listed charge's lowest state in the main cell was tested by our DFT code's search for lower electronic states. A charged cell is corrected to a lone defect by our own form of the dielectric-slab correction (after Komsa and others, Phys. Rev. X 4, 031044), with r²SCAN+rVV10's static polarisabilities and the far atoms' potentials.", "lab_check_and_known_error": "This kind missed its lab check for levels, sites and ionisation energies, and passed it for the type of doping. The levels were measured by tunnelling in Mo and W dichalcogenides on substrates, while these sheets are free, and are themselves uncertain by 0.1 to 0.35 eV. With spin–orbit shifts added, HSE06's one-electron levels missed 21 measured depths by 0.30 eV on average (14% of the gap, against a mark of 10%), mostly by being shallower, and ordered 87% of clearly different pairs rightly. Its charge transition levels missed 12 by 0.29 eV (15%), the screened hybrid's by 0.27 (14%), and both ordered only 55% rightly. HSE06 had the measured type of doping in 24 of 26 cases, and the site, shape or spin in 10 of 14, some of them measured on thicker crystals, and two hosts' ionisation energies missed by 3% on average. Before doubtful measurements were set aside those were 25 of 29, 10 of 15 and, for three hosts, 6%. No formation energy was checked against a measurement. In r²SCAN+rVV10, and mostly in Mo and W dichalcogenides, a cell about twice as large moved formation energies and levels by 0.02 eV on average (under 1% of the mean energy or gap), though a shallow carrier's can move by 0.2. In that functional VASP repeated 49 formation energies to 0.02 eV on average (0.7% of their mean size), and 99 levels to under 0.01 eV (0.3% of the gap). In 59 cases from across this kind, a search with three times the starts found an HSE06 state that was over 0.1 eV lower (4% of a typical gap) at 10 of 195 charges, by up to 0.85 eV, though at none in a Mo or W dichalcogenide.", "definitions": "A defect counts as named while its guests stay near their sites and no other atom leaves its own by most of a bond. Other defects of the same atoms, such as swaps, weren't searched in full. Charge transition levels are thermodynamic, between the lowest shapes and spins found at each charge, and include the weakly screened energy of charging a sheet in vacuum. Of the band gaps, only the screened hybrid's and G₀W₀'s have that energy too, so a level just beyond another method's edge (a negative depth) can be inside a free sheet's gap. The screened hybrid's depths can be a few tenths of an eV too large, as its gap is mostly wider than G₀W₀'s and lacks spin–orbit coupling. A substrate or a dielectric would narrow the gap, and make donors and acceptors shallower. A carrier spreads over the cell if its mean weight on the outer half of the atoms is over 60% of that on all. A charge that is only such a carrier isn't counted, and a method that doesn't hold a charge has no value for its levels. A defect that is positive at mid-gap acts as a donor, and one that is negative as an acceptor, while a neutral one may still be a deep trap. There two charges are given where a level lies within 0.1 eV, and a neutral defect's spread carrier counts as given up. The screening length is 2π times the in-plane polarisability. One-electron levels are Kohn–Sham eigenvalues above that method's valence band, aligned by the far atoms with no charge correction. They're among the ten bands on either side of the last filled one, less those that spread over the cell. Without spin or spin–orbit coupling each holds two electrons. HSE06's solid reservoirs have r²SCAN+rVV10's cells, which are scaled to its own minimum unless they hold layers, chains or molecules. In a limit that is rich in one of the host's elements, the monolayer sets the other's, and no further compound is considered. A method in which the monolayer is unstable against its elements has no such limits. Heights count from the bent sheet, and nearest atoms are in Å from the defect's middle, with z along the normal. Moments are Hirshfeld's. A small v is a vacancy.", "notes": ["The functionals differ over magnetic metals, and HSE06 suits them least, so formation energies from metallic Cr are less sure, though the levels don't rest on that. In HSE06, r²SCAN+rVV10 and rev-vdW-DF2 that metal has 3.2, 2.4 and 0.7 μB, and a cohesion of 2.8, 3.7 and 4.3 eV an atom.", "Cr_W(+1) has opposed moments in HSE06, which favours them, so it may be a broken-symmetry stand-in for the true spin state. Its largest moment is 2.3 μB there, and 1.5 in r²SCAN+rVV10.", "Cr_W(0) has opposed moments in HSE06, which favours them, so it may be a broken-symmetry stand-in for the true spin state. Its largest moment is 2.1 μB there, and 1.2 in r²SCAN+rVV10.", "Cr_W(0) ended with other moments in rev-vdW-DF2 than it started with.", "Cr_W(-1) has opposed moments in HSE06, which favours them, so it may be a broken-symmetry stand-in for the true spin state. Its largest moment is 2.2 μB there, and 1.6 in r²SCAN+rVV10.", "At the charge +2, HSE06 didn't hold a further hole at the defect.", "In the screened hybrid the charge +1 is stable over less than 0.15 eV, which is within the method's error."], "host_values": {"vacuum": "Energies count from the mean of the two faces' vacuum levels. In HSE06 that of the S face, at positive z, lies 0.74 eV above the Se face's.", "lattice_constants_Å": {"HSE06": [3.222], "r²SCAN+rVV10": [3.234], "rev-vdW-DF2": [3.238]}, "bonds_in_HSE06_Å": {"W–S": [2.41], "W–Se": [2.52]}, "band_gap_eV": {"HSE06": 2.24, "screened hybrid": 2.76, "r²SCAN+rVV10": 1.85, "rev-vdW-DF2": 1.74, "r²SCAN+rVV10 with spin–orbit coupling": 1.58, "G₀W₀ from r²SCAN, on HSE06's structure": 2.54}, "valence_band_from_the_vacuum_eV": {"HSE06": -5.82, "screened hybrid": -6.12, "r²SCAN+rVV10": -5.67, "rev-vdW-DF2": -5.64, "r²SCAN+rVV10 with spin–orbit coupling": -5.43}, "static_screening_length_in_r²SCAN+rVV10_Å": 41.2, "formation_energy_eV_per_formula_unit": {"HSE06": -2.31, "r²SCAN+rVV10": -2.05, "rev-vdW-DF2": -1.95}}, "formation_energy_when_neutral_eV": {"from bcc Cr and bcc W": {"HSE06": 1.4, "r²SCAN+rVV10": 0.75, "rev-vdW-DF2": 0.46}}, "charge_with_the_Fermi_level_at_mid_gap": {"HSE06": "0", "screened hybrid": "0", "r²SCAN+rVV10": "0", "rev-vdW-DF2": "0"}, "charges_stable_within_the_gap": {"HSE06": [0, -1], "screened hybrid": [1, 0, -1]}, "charge_transition_levels": [{"transition": "(+1/0)", "from_the_vacuum_eV": {"HSE06": -5.95, "screened hybrid": -5.99, "r²SCAN+rVV10": -5.94}, "above_the_valence_band_eV": {"HSE06": -0.14, "screened hybrid": 0.12, "r²SCAN+rVV10": -0.28}, "below_the_conduction_band_eV": {"HSE06": 2.38, "screened hybrid": 2.64, "r²SCAN+rVV10": 2.13}}, {"transition": "(0/-1)", "from_the_vacuum_eV": {"HSE06": -4.15, "screened hybrid": -4.11, "r²SCAN+rVV10": -4.06, "rev-vdW-DF2": -3.89, "r²SCAN+rVV10 with spin–orbit coupling": -4.06}, "above_the_valence_band_eV": {"HSE06": 1.67, "screened hybrid": 2.01, "r²SCAN+rVV10": 1.6, "rev-vdW-DF2": 1.75, "r²SCAN+rVV10 with spin–orbit coupling": 1.37}, "below_the_conduction_band_eV": {"HSE06": 0.57, "screened hybrid": 0.76, "r²SCAN+rVV10": 0.25, "rev-vdW-DF2": 0.0, "r²SCAN+rVV10 with spin–orbit coupling": 0.21}}, {"transition": "(-1/-2)", "from_the_vacuum_eV": {"HSE06": -3.16, "screened hybrid": -3.11, "r²SCAN+rVV10": -3.09, "rev-vdW-DF2": -2.97, "r²SCAN+rVV10 with spin–orbit coupling": -3.09}, "above_the_valence_band_eV": {"HSE06": 2.66, "screened hybrid": 3.0, "r²SCAN+rVV10": 2.58, "rev-vdW-DF2": 2.67, "r²SCAN+rVV10 with spin–orbit coupling": 2.33}, "below_the_conduction_band_eV": {"HSE06": -0.42, "screened hybrid": -0.24, "r²SCAN+rVV10": -0.73, "rev-vdW-DF2": -0.92, "r²SCAN+rVV10 with spin–orbit coupling": -0.76}}], "agreement_of_the_methods": "HSE06, r²SCAN+rVV10 and rev-vdW-DF2 agree on the sign of the formation energy from the elements, and span 0.94 eV, or 67% of the largest. HSE06, screened hybrid, r²SCAN+rVV10 and rev-vdW-DF2 agree on its charge at mid-gap. From the vacuum, the 3 functionals' (+1/0) levels span 0.05 eV, or 2% of HSE06's gap. From the vacuum, the 4 functionals' (0/-1) levels span 0.26 eV, or 12% of HSE06's gap. From the vacuum, the 4 functionals' (-1/-2) levels span 0.19 eV, or 8% of HSE06's gap.", "states": [{"charge": 1, "method": "HSE06", "net_spin_μB": 1, "structure": "One Cr lies on a site of W, with 3 S at 2.33 and 2.38 (×2) Å, 3 Se at 2.46 and 2.49 (×2) Å and 6 W at 3.21 (×2), 3.26 (×2) and 3.30 (×2) Å.", "largest_moments_μB": ["Cr 2.29", "W -0.23", "W -0.23", "W -0.19", "W -0.19", "Se -0.12", "Se -0.10"], "Bader_charges_e": ["Cr +1.15"], "one_electron_levels_in_the_gap_eV": {"HSE06": ["1.21: up, empty, 50% on W, 19% on Se, 17% on S, 14% on Cr", "1.48: up, empty, 48% on W, 20% on Se, 17% on Cr, 15% on S", "1.54: up, empty, 52% on W, 19% on Se, 16% on S, 13% on Cr", "0.44: down, empty, 56% on W, 21% on S, 15% on Se, 9% on Cr"]}, "charge_correction_eV": 0.74, "nearest_atoms": ["Cr 0.00 0.00 0.13", "S 1.57 -0.90 1.60", "S -0.03 1.87 1.59", "S -1.64 -0.91 1.59", "Se -0.03 1.86 -1.53", "Se -1.63 -0.91 -1.53", "Se 1.55 -0.89 -1.56", "W 1.58 -2.79 0.11", "W 3.21 0.02 0.11", "W -1.66 -2.80 0.11", "W 1.60 2.84 0.11", "W -3.30 -0.03 0.12", "W -1.63 2.88 0.12"], "next_states_found": [{"higher_by_eV": {"HSE06": 0.59}, "net_spin_μB": 3, "structure": "One Cr lies 0.15 Å sideways from a site of W, with 3 S at 2.33, 2.36 and 2.40 Å, 3 Se at 2.45, 2.49 and 2.54 Å and 6 W at 3.13, 3.20 (×2), 3.31, 3.41 and 3.46 Å."}]}, {"charge": 0, "method": "HSE06", "net_spin_μB": 0, "structure": "One Cr lies on a site of W, with 3 S at 2.35 Å, 3 Se at 2.46 Å and 6 W at 3.24 Å.", "largest_moments_μB": ["Cr 2.13", "W -0.22", "W -0.22", "W -0.22", "W -0.22", "W -0.22", "W -0.22"], "Bader_charges_e": ["Cr +1.15"], "one_electron_levels_in_the_gap_eV": {"HSE06": ["1.63: up, empty, 58% on W, 16% on S, 15% on Se, 10% on Cr", "1.72 (×2): up, empty, 44% on W, 22% on Se, 18% on Cr, 16% on S", "0.03: down, filled, 52% on W, 26% on S, 13% on Se, 8% on Cr"], "r²SCAN+rVV10 with spin–orbit coupling": ["1.07: empty", "1.23: empty", "1.28: empty"]}, "nearest_atoms": ["Cr 0.00 0.00 0.10", "S 0.00 1.83 1.58", "S 1.58 -0.91 1.58", "S -1.58 -0.91 1.58", "Se 0.00 1.82 -1.56", "Se 1.58 -0.91 -1.56", "Se -1.58 -0.91 -1.56", "W -1.62 2.81 0.10", "W 1.62 -2.80 0.10", "W 3.24 -0.01 0.10", "W 1.62 2.81 0.10", "W -3.24 -0.01 0.10", "W -1.62 -2.80 0.10"], "next_states_found": [{"higher_by_eV": {"HSE06": 0.59}, "net_spin_μB": 2, "structure": "One Cr lies 0.17 Å sideways from a site of W, with 3 S at 2.31 and 2.38 (×2) Å, 3 Se at 2.42 and 2.51 (×2) Å and 6 W at 3.11 (×2), 3.24 (×2) and 3.45 (×2) Å."}]}, {"charge": -1, "method": "HSE06", "net_spin_μB": 1, "structure": "One Cr lies 0.14 Å sideways from a site of W, with 3 S at 2.32 and 2.36 (×2) Å, 3 Se at 2.44 and 2.48 (×2) Å and 6 W at 3.14 (×2), 3.22 (×2) and 3.39 (×2) Å.", "largest_moments_μB": ["Cr 2.19", "W -0.20", "W -0.20", "W -0.18", "W -0.17", "Se -0.08", "Se -0.08"], "Bader_charges_e": ["Cr +1.18"], "one_electron_levels_in_the_gap_eV": {"HSE06": ["0.95: up, filled, 53% on W, 19% on Se, 17% on S, 11% on Cr", "1.83: up, empty, 53% on W, 17% on Se, 16% on S, 15% on Cr", "2.09: up, empty, 39% on W, 25% on Se, 21% on Cr, 15% on S", "0.14: down, filled, 58% on W, 20% on S, 15% on Se, 8% on Cr", "0.17: down, filled, 63% on W, 17% on Se, 14% on S, 6% on Cr", "0.46: down, filled, 58% on W, 20% on S, 15% on Se, 7% on Cr"], "r²SCAN+rVV10 with spin–orbit coupling": ["0.05: filled", "0.27: filled", "0.88: filled", "1.32: empty", "1.54: empty"]}, "charge_correction_eV": 0.77, "nearest_atoms": ["Cr 0.00 0.00 0.10", "S 1.53 -1.05 1.55", "S -1.53 -1.05 1.55", "S 0.00 1.77 1.60", "Se 1.53 -1.05 -1.55", "Se -1.53 -1.05 -1.55", "Se 0.00 1.76 -1.59", "W 1.60 2.70 0.09", "W -1.61 2.70 0.09", "W 3.22 -0.15 0.10", "W -3.22 -0.15 0.09", "W 1.59 -3.00 0.09", "W -1.59 -3.00 0.09"]}, {"charge": -2, "method": "HSE06", "net_spin_μB": 2, "structure": "One Cr lies 0.13 Å sideways from a site of W, with 3 S at 2.33 (×2) and 2.37 Å, 3 Se at 2.47 (×2) and 2.50 Å and 6 W at 3.13 (×2), 3.29 (×2) and 3.38 (×2) Å.", "largest_moments_μB": ["Cr 2.31", "W -0.12", "W -0.11", "W 0.08", "W 0.08", "Se -0.07"], "Bader_charges_e": ["Cr +1.23"], "one_electron_levels_in_the_gap_eV": {"HSE06": ["1.19: up, filled, 47% on W, 23% on Se, 17% on S, 14% on Cr", "1.25: up, filled, 57% on W, 16% on S, 16% on Se, 10% on Cr", "0.32: down, filled, 57% on W, 17% on S, 17% on Se, 10% on Cr", "0.53: down, filled, 59% on W, 18% on Se, 17% on S, 7% on Cr", "0.63: down, filled, 56% on W, 22% on S, 15% on Se, 8% on Cr"], "r²SCAN+rVV10 with spin–orbit coupling": ["0.03: filled", "0.33: filled", "0.41: filled", "1.11: filled", "1.16: filled"]}, "charge_correction_eV": 3.09, "nearest_atoms": ["Cr 0.00 0.00 0.11", "S -1.64 -0.95 1.53", "S -0.13 1.80 1.58", "S 1.50 -1.02 1.58", "Se -1.64 -0.95 -1.52", "Se -0.13 1.79 -1.58", "Se 1.49 -1.01 -1.58", "W 1.48 2.76 0.09", "W 3.13 -0.10 0.09", "W -3.38 -0.03 0.10", "W -1.72 -2.91 0.10", "W -1.79 2.77 0.09", "W 1.50 -2.93 0.09", "S 3.09 1.78 1.60"]}], "run_times": ["r²SCAN+rVV10 single point in our DFT code (48 atoms): 16 s on 4 vCPUs (AMD EPYC).", "r²SCAN+rVV10 rough relaxations of the search, up to eight in turn, in our DFT code, 18 runs (48 atoms): 26 to 1,368 s each on 4 vCPUs (AMD EPYC 9755).", "relaxations with a learned potential, and not DFT (48 atoms): 4 s on one shared H100.", "relaxations with the learned potential PET-MAD, and not DFT (48 atoms): 52 s on 16 vCPUs (Intel Xeon).", "r²SCAN+rVV10 single point in our DFT code, 6 runs (108 atoms): 33 to 168 s each on 16 vCPUs (AMD EPYC, AMD EPYC 9755, Intel Xeon 6975P-C).", "r²SCAN+rVV10 relaxation in our DFT code, 9 runs (108 atoms): 97 to 237 s each on 16 vCPUs (AMD EPYC 9755).", "HSE06 single point in our DFT code (108 atoms): 14 s on one H200.", "HSE06 relaxation in our DFT code, 12 runs (108 atoms): 13 to 48 s each on one H100.", "HSE06 search for a lower electronic state in our DFT code, 4 runs (108 atoms): 41 to 52 s each on one H100.", "r²SCAN+rVV10 search for a lower electronic state in our DFT code, 4 runs (108 atoms): 326 to 1,317 s each on 16 vCPUs (AMD EPYC 9755, Intel Xeon 6975P-C, Intel Xeon Platinum 8259CL, Intel Xeon Platinum 8488C).", "screened hybrid single point in our DFT code (108 atoms): 34 s on one H200.", "screened hybrid single point with a search for a lower electronic state in our DFT code, 4 runs (108 atoms): 83 to 108 s each on one H100.", "rev-vdW-DF2 single point in our DFT code (108 atoms): 26 s on 16 vCPUs (AMD EPYC).", "rev-vdW-DF2 relaxation with a search for a lower electronic state in our DFT code, 4 runs (108 atoms): 295 to 419 s each on 16 vCPUs (AMD EPYC 9755, Intel Xeon 6975P-C).", "r²SCAN+rVV10 spin–orbit single point in our DFT code (108 atoms): 15 s on one H200.", "r²SCAN+rVV10 spin–orbit single point with a search for a lower electronic state in our DFT code, 4 runs (108 atoms): 31 to 42 s each on one H100."]}